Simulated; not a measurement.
{"formula": "C12H15N3O7S", "space_group": "P2_1", "property": "electric field gradients and quadrupole couplings", "method": {"name": "r²SCAN+rVV10", "program": "dft", "known_error": "In our tests on 74 crystals, 83 quadrupole couplings of various elements lay typically 10% from the measured ones, and within 25% four times in five, though small ones can be far off."}, "notes": ["The gradients are for atoms at rest. Vzz is the tensor's principal value of largest size. A coupling is the size of eQVzz/h, for the isotope's tabulated quadrupole moment Q (Stone, IAEA, INDC(NDS)-0833, 2021). A site's number counts its element's sites in the structure's order.", "Our tests had no ²H, and no ¹⁴N in a molecule. Where water or a CH₃, NH₃ or NH₄ group turns, a measured coupling is an average, and can be far smaller.", "The remaining notes are on the crystal's structure and ground state.", "In a crystal of molecules, the gap in r²SCAN+rVV10 was typically 35 to 45% narrower than by G₀W₀ in our tests."], "caution": "Some of these results are doubtful; see the notes after them.", "values": {"sites": {"C1": {"Vzz_1e21_V_per_m2": 4.03, "asymmetry": 0.0}, "C2": {"Vzz_1e21_V_per_m2": -0.89, "asymmetry": 0.8}, "C3": {"Vzz_1e21_V_per_m2": -0.92, "asymmetry": 0.71}, "C4": {"Vzz_1e21_V_per_m2": -2.84, "asymmetry": 0.59}, "C5": {"Vzz_1e21_V_per_m2": -2.86, "asymmetry": 0.58}, "C6": {"Vzz_1e21_V_per_m2": -1.75, "asymmetry": 0.18}, "C7": {"Vzz_1e21_V_per_m2": 3.28, "asymmetry": 0.19}, "C8": {"Vzz_1e21_V_per_m2": 3.37, "asymmetry": 0.2}, "C9": {"Vzz_1e21_V_per_m2": 2.03, "asymmetry": 0.3}, "C10": {"Vzz_1e21_V_per_m2": -0.92, "asymmetry": 0.99}, "C11": {"Vzz_1e21_V_per_m2": -3.63, "asymmetry": 0.42}, "C12": {"Vzz_1e21_V_per_m2": 3.49, "asymmetry": 0.81}, "H1": {"Vzz_1e21_V_per_m2": 2.93, "asymmetry": 0.1, "isotope": "2H", "quadrupole_coupling_size_MHz": 0.202, "highest_NQR_line_MHz": 0.157}, "H2": {"Vzz_1e21_V_per_m2": 2.9, "asymmetry": 0.03, "isotope": "2H", "quadrupole_coupling_size_MHz": 0.2, "highest_NQR_line_MHz": 0.152}, "H3": {"Vzz_1e21_V_per_m2": 3.34, "asymmetry": 0.19, "isotope": "2H", "quadrupole_coupling_size_MHz": 0.231, "highest_NQR_line_MHz": 0.184}, "H4": {"Vzz_1e21_V_per_m2": 3.65, "asymmetry": 0.11, "isotope": "2H", "quadrupole_coupling_size_MHz": 0.252, "highest_NQR_line_MHz": 0.196}, "H5": {"Vzz_1e21_V_per_m2": 2.98, "asymmetry": 0.1, "isotope": "2H", "quadrupole_coupling_size_MHz": 0.206, "highest_NQR_line_MHz": 0.159}, "H6": {"Vzz_1e21_V_per_m2": 2.31, "asymmetry": 0.24, "isotope": "2H", "quadrupole_coupling_size_MHz": 0.16, "highest_NQR_line_MHz": 0.13}, "H7": {"Vzz_1e21_V_per_m2": 3.45, "asymmetry": 0.18, "isotope": "2H", "quadrupole_coupling_size_MHz": 0.238, "highest_NQR_line_MHz": 0.19}, "H8": {"Vzz_1e21_V_per_m2": 2.81, "asymmetry": 0.07, "isotope": "2H", "quadrupole_coupling_size_MHz": 0.194, "highest_NQR_line_MHz": 0.149}, "H9": {"Vzz_1e21_V_per_m2": 3.44, "asymmetry": 0.19, "isotope": "2H", "quadrupole_coupling_size_MHz": 0.238, "highest_NQR_line_MHz": 0.19}, "H10": {"Vzz_1e21_V_per_m2": 3.74, "asymmetry": 0.19, "isotope": "2H", "quadrupole_coupling_size_MHz": 0.259, "highest_NQR_line_MHz": 0.206}, "H11": {"Vzz_1e21_V_per_m2": 2.82, "asymmetry": 0.04, "isotope": "2H", "quadrupole_coupling_size_MHz": 0.195, "highest_NQR_line_MHz": 0.148}, "H12": {"Vzz_1e21_V_per_m2": 2.89, "asymmetry": 0.07, "isotope": "2H", "quadrupole_coupling_size_MHz": 0.199, "highest_NQR_line_MHz": 0.153}, "H13": {"Vzz_1e21_V_per_m2": 3.68, "asymmetry": 0.12, "isotope": "2H", "quadrupole_coupling_size_MHz": 0.254, "highest_NQR_line_MHz": 0.198}, "H14": {"Vzz_1e21_V_per_m2": 2.66, "asymmetry": 0.1, "isotope": "2H", "quadrupole_coupling_size_MHz": 0.184, "highest_NQR_line_MHz": 0.142}, "H15": {"Vzz_1e21_V_per_m2": 2.67, "asymmetry": 0.19, "isotope": "2H", "quadrupole_coupling_size_MHz": 0.185, "highest_NQR_line_MHz": 0.147}, "O1": {"Vzz_1e21_V_per_m2": 12.3, "asymmetry": 0.07, "isotope": "17O", "quadrupole_coupling_size_MHz": 7.59, "highest_NQR_line_MHz": 2.28}, "O2": {"Vzz_1e21_V_per_m2": 12.2, "asymmetry": 0.08, "isotope": "17O", "quadrupole_coupling_size_MHz": 7.53, "highest_NQR_line_MHz": 2.26}, "O3": {"Vzz_1e21_V_per_m2": -13.2, "asymmetry": 0.86, "isotope": "17O", "quadrupole_coupling_size_MHz": 8.16, "highest_NQR_line_MHz": 2.21}, "O4": {"Vzz_1e21_V_per_m2": 12.9, "asymmetry": 0.1, "isotope": "17O", "quadrupole_coupling_size_MHz": 7.98, "highest_NQR_line_MHz": 2.39}, "O5": {"Vzz_1e21_V_per_m2": 12.8, "asymmetry": 0.26, "isotope": "17O", "quadrupole_coupling_size_MHz": 7.95, "highest_NQR_line_MHz": 2.35}, "O6": {"Vzz_1e21_V_per_m2": 13.5, "asymmetry": 0.5, "isotope": "17O", "quadrupole_coupling_size_MHz": 8.37, "highest_NQR_line_MHz": 2.4}, "O7": {"Vzz_1e21_V_per_m2": -12.9, "asymmetry": 0.36, "isotope": "17O", "quadrupole_coupling_size_MHz": 7.98, "highest_NQR_line_MHz": 2.34}, "N1": {"Vzz_1e21_V_per_m2": -8.13, "asymmetry": 0.34, "Vzz_axis": "at 85° to the line to its nearest atom, an H", "isotope": "14N", "quadrupole_coupling_size_MHz": 4.02, "highest_NQR_line_MHz": 3.35}, "N2": {"Vzz_1e21_V_per_m2": -5.72, "asymmetry": 0.62, "Vzz_axis": "at 89° to the line to its nearest atom, an H", "isotope": "14N", "quadrupole_coupling_size_MHz": 2.83, "highest_NQR_line_MHz": 2.56}, "N3": {"Vzz_1e21_V_per_m2": -8.51, "asymmetry": 0.26, "Vzz_axis": "at 89° to the line to its nearest atom, an H", "isotope": "14N", "quadrupole_coupling_size_MHz": 4.21, "highest_NQR_line_MHz": 3.43}, "S": {"Vzz_1e21_V_per_m2": 2.03, "asymmetry": 0.96, "isotope": "33S", "quadrupole_coupling_size_MHz": 3.4, "highest_NQR_line_MHz": 1.94}}}, "structure": {"cell": {"a": 6.458, "b": 12.804, "c": 8.466, "beta": 104.4}, "sites": [["C", "2a", 0.0976, 0, 0.502], ["C", "2a", 0.0974, 0.9075, 0.417], ["C", "2a", 0.1424, 0.0029, 0.6704], ["C", "2a", 0.1482, 0.8155, 0.5061], ["C", "2a", 0.1913, 0.9098, 0.7572], ["C", "2a", 0.2696, 0.2906, 0.184], ["C", "2a", 0.279, 0.3946, 0.1337], ["C", "2a", 0.3111, 0.2656, 0.3476], ["C", "2a", 0.3282, 0.4731, 0.2485], ["C", "2a", 0.3603, 0.3447, 0.4649], ["C", "2a", 0.368, 0.4494, 0.4151], ["C", "2a", 0.4023, 0.3205, 0.639], ["H", "2a", 0.0652, 0.9049, 0.2854], ["H", "2a", 0.0623, 0.0723, 0.4347], ["H", "2a", 0.1145, 0.7168, 0.3152], ["H", "2a", 0.113, 0.6057, 0.8476], ["H", "2a", 0.1431, 0.0751, 0.7361], ["H", "2a", 0.2162, 0.7486, 0.7336], ["H", "2a", 0.2291, 0.6598, 0.5031], ["H", "2a", 0.2484, 0.4128, 0.0049], ["H", "2a", 0.2358, 0.9682, 0.9879], ["H", "2a", 0.2821, 0.836, 0.9797], ["H", "2a", 0.3069, 0.1853, 0.3864], ["H", "2a", 0.3363, 0.5541, 0.2129], ["H", "2a", 0.3619, 0.6263, 0.897], ["H", "2a", 0.3938, 0.2111, 0.7906], ["H", "2a", 0.4341, 0.494, 0.6338], ["O", "2a", 0.0211, 0.2298, 0.9106], ["O", "2a", 0.1577, 0.0965, 0.1178], ["O", "2a", 0.236, 0.6235, 0.8053], ["O", "2a", 0.3947, 0.176, 0.9713], ["O", "2a", 0.3819, 0.2211, 0.6713], ["O", "2a", 0.4102, 0.5269, 0.5236], ["O", "2a", 0.4527, 0.3877, 0.7467], ["N", "2a", 0.154, 0.7214, 0.4385], ["N", "2a", 0.1929, 0.8197, 0.672], ["N", "2a", 0.2376, 0.9035, 0.9197], ["S", "2a", 0.2028, 0.1914, 0.0357]], "relaxed_in": "r²SCAN+rVV10", "starting_structure": "a measured one from the Crystallography Open Database"}, "ground_state": {"method": "r²SCAN+rVV10", "program": "dft", "energy_above_hull_meV_per_atom": 154, "magnetic_order": "none"}, "notes_on_the_results": {"notes": ["By Löwdin's projections, N1's p orbital along the axis of Vzz holds 1.68 electrons, and the two across it 1.29 each on average; N2's p orbital along the axis of Vzz holds 1.53 electrons, and the two across it 1.25 each on average; N3's p orbital along the axis of Vzz holds 1.67 electrons, and the two across it 1.28 each on average. These counts move charge from anions to cations, so they compare only between sites with like neighbours, and to about 0.03 electron. In our tests such counts followed large changes of a gradient, but not always those of about 10%.", "Where the asymmetry is near 1, Vzz's sign and axis say little.", "The remaining notes are on the crystal's structure and ground state.", "Its volume ends 6% smaller than in the measured structure from which it began. The calculation leaves out thermal and zero-point expansion."]}, "run_times": {"this_property": ["r²SCAN+rVV10 single point with electric field gradients (76 atoms, 60 k-points): 44 s on 16 vCPUs (AMD EPYC).", "r²SCAN+rVV10 single point (76 atoms, 60 k-points): 1.9 min on 16 vCPUs (Intel Xeon).", "Together these used 41 vCPU-minutes."]}}